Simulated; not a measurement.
{"formula": "Tl2CuAsO4", "space_group": "P2_1", "property": "orbital make-up of the electronic states", "method": {"name": "r²SCAN, with Löwdin's projections of the states", "program": "our DFT code", "known_error": "In our tests on 61 crystals, our DFT code and VASP agreed within 0.05 eV on a centre and 1 point on a share nine times in ten, but another choice of orbitals often changes a share by 10 to 60% of itself, and typically moves a centre by 0.1 eV, or by 0.3 for an early metal's d and 0.7 for a metal's p."}, "notes": ["Our DFT code projects the states on free atoms' orbitals, made orthogonal by Löwdin's method, and our own script averages over energy, so counts and shares are approximate.", "A shell's centre is the mean energy of the middle 80% of its filled states, over all its element's atoms, and its marks are the means around their 10% and 90% points. Its count includes its share of the bonds, so a formally empty shell has one too.", "What a shell has below the lowest energy that is counted, as in the 2s bands of N, O and F, is left out, so its count can be short.", "Energies are from the valence-band top, and states are counted down to −12 eV, or −17 for Tl 6s and As 4s. A shell may have gaps between its marks, so its centre is a mean and needn't be a level. Weight in a distant band can pull a mark far out, and the centre too.", "The shares of the highest filled and the lowest empty state are means over any states that are degenerate with them. Those within 0.3 eV can differ, since a flatter band nearby can outweigh that state.", "The rest of the states lies in shells that aren't named, such as most elements' outer s, or in no orbital, as between the atoms. Most metals' empty p shells aren't projected on, so their neighbours' counts and shares take in part of that weight.", "These states are calculated without spin–orbit coupling, which would split Tl 6p.", "The remaining notes are on the crystal's structure and ground state.", "r²SCAN binds monovalent Cu in oxides too weakly against divalent Cu and the metal, by about 0.1 eV for each Cu atom in our test against measurement. So it makes Cu₂O unstable against CuO and Cu, though the real one is stable.", "r²SCAN puts Cu's and Ag's filled d levels too high, so such a compound's gap is typically 0.8 to 1.5 eV too narrow, and can close.", "With spin–orbit coupling a gap in r²SCAN is usually too narrow, so it needn't be nearer the real one than the gap without."], "caution": "The crystal's structure or ground state is in some doubt; see the notes after the results.", "values": {"filled_shells": {"Tl 6s": {"electrons_per_atom": 1.8, "centre_eV": -4.03, "lower_mark_eV": -6.5, "upper_mark_eV": -1.4}, "Tl 6p": {"electrons_per_atom": 0.7, "centre_eV": -3.59, "lower_mark_eV": -6.4, "upper_mark_eV": -1.2}, "Cu 3d": {"electrons_per_atom": 9.6, "centre_eV": -1.29, "lower_mark_eV": -3.3, "upper_mark_eV": -0.6}, "As 4s": {"electrons_per_atom": 0.6, "centre_eV": -9.58, "lower_mark_eV": -10.3, "upper_mark_eV": -8.2}, "As 4p": {"electrons_per_atom": 1.2, "centre_eV": -6.1, "lower_mark_eV": -6.9, "upper_mark_eV": -3.8}, "O 2p": {"electrons_per_atom": 4.9, "centre_eV": -3.93, "lower_mark_eV": -7.1, "upper_mark_eV": -1.7}}, "shares_within_0.3_eV_of_the_valence_band_top_percent": {"Cu 3d": 68, "O 2p": 17, "Tl 6p": 2, "Tl 6s": 1, "the rest": 12}, "shares_within_0.3_eV_of_the_conduction_band_bottom_percent": {"Tl 6p": 63, "O 2p": 8, "Cu 3d": 7, "Tl 6s": 2, "As 4s": 1, "As 4p": 1, "the rest": 18}, "shares_of_the_highest_filled_state_percent": {"Cu 3d": 70, "O 2p": 17, "Tl 6s": 1, "Tl 6p": 1, "the rest": 12}, "shares_of_the_lowest_empty_state_percent": {"Tl 6p": 66, "O 2p": 6, "Cu 3d": 6, "Tl 6s": 2, "As 4s": 1, "As 4p": 1, "the rest": 18}}, "structure": {"cell": {"a": 6.283, "b": 5.243, "c": 8.672, "beta": 98.08}, "sites": [["Tl", "2a", 0.1749, -0.0332, 0.1708], ["Tl", "2a", 0.2778, 0.5, 0.5023], ["Cu", "2a", 0.4001, 0.3792, 0.9934], ["As", "2a", 0.2153, 1.003, 0.7658], ["O", "2a", 0.0415, 0.8876, 0.8799], ["O", "2a", 0.1301, 0.959, 0.5751], ["O", "2a", 0.2384, 0.3286, 0.7997], ["O", "2a", 0.5323, 0.3781, 0.1952]], "relaxed_in": "r²SCAN", "starting_structure": "a calculated one from the Materials Project"}, "ground_state": {"method": "r²SCAN", "program": "our DFT code", "energy_above_hull_meV_per_atom": 29, "magnetic_order": "none"}, "notes_on_the_results": {"notes": ["The remaining notes are on the crystal's structure and ground state.", "The crystal's relaxation moved far from the starting structure.", "Another structure of this formula, one from the Materials Project in space group P2_1/c, lies 11 meV per atom below the crystal."]}, "run_times": {"this_property": ["Our DFT code, r²SCAN single point with density of states (16 atoms, 60 k-points, 693-point k-mesh for the density of states): 56 s on 16 vCPUs (AMD EPYC)."]}}